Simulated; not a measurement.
{"formula": "Li6Gd(BO3)3", "space_group": "P2_1/c", "property": "magnetic ordering temperature, exchange couplings and magnons", "method": {"name": "r²SCAN fit to collinear orders' energies, with a classical Monte Carlo", "program": "The DFT code and UppASD 6.0.2", "known_error": "Our tests had too few crystals with such spins to give its error."}, "notes": ["These values belong to the calculated collinear order, which may well not be the real one, and another order would have others.", "The couplings are from the energies of collinear orders, with the relaxed crystal held. 12 runs were made, in cells of up to 152 atoms. The k-meshes have 8 to 20 points.", "The model leaves out anisotropy, which can hold a collinear order against a small gain.", "The Curie–Weiss temperature is much rougher than an ordering temperature, and can have the wrong sign where couplings compete.", "A coupling's neighbours are the number of such pairs that an atom of its first site has, on average.", "With the same couplings, quantum spins S would have mean-field and Curie–Weiss temperatures (S + 1)/S times as large as these classical ones.", "The model leaves out the spins' dipolar energy, which matters where they order at a few kelvin.", "The remaining notes are on the crystal's structure and ground state.", "The gap in r²SCAN is typically 20 to 30% too narrow, by our tests.", "r²SCAN can choose the wrong magnetic order, or give one to a crystal that really has none."], "caution": "The crystal's structure or ground state is in some doubt; see the notes after the results.", "values": {"neel_temperature_K": null, "mean_field_temperature_K": null, "curie_weiss_temperature_K": -1.8, "model_keeps_the_order": false, "magnon_bandwidth_meV": null, "mean_spins_with_what_they_induce_μB": {"Gd": 7.0}, "chief_couplings": [{"pair": "Gd–Gd", "distance_Å": 3.88, "neighbours": 2, "spins": "opposed", "J_meV": -0.23}, {"pair": "Gd–Gd", "distance_Å": 6.67, "neighbours": 2, "spins": "parallel", "J_meV": 0.0}, {"pair": "Gd–Gd", "distance_Å": 7.36, "neighbours": 2, "spins": "opposed", "J_meV": 0.0}]}, "structure": {"cell": {"a": 7.207, "b": 16.4, "c": 6.672, "beta": 105.39}, "sites": [["Li", "4e", 0.0588, 0.2042, 0.0479], ["Li", "4e", 0.0463, 0.5298, 0.1704], ["Li", "4e", 0.1933, 0.0346, 0.0556], ["Li", "4e", 0.2141, 0.7056, 0.8664], ["Li", "4e", 0.362, 0.5518, 0.9193], ["Li", "4e", 0.4288, 0.5031, 0.3243], ["Gd", "4e", 0.4194, 0.1898, 0.8477], ["B", "4e", 0.058, 0.1142, 0.6882], ["B", "4e", 0.2121, 0.6199, 0.4981], ["B", "4e", 0.4158, 0.1344, 0.3382], ["O", "4e", 0.0351, 0.5874, 0.4126], ["O", "4e", 0.0738, 0.1971, 0.726], ["O", "4e", 0.1072, 0.5772, 0.9245], ["O", "4e", 0.221, 0.0676, 0.7707], ["O", "4e", 0.2368, 0.7015, 0.5544], ["O", "4e", 0.3472, 0.1839, 0.1667], ["O", "4e", 0.3777, 0.5729, 0.538], ["O", "4e", 0.4135, 0.0521, 0.3236], ["O", "4e", 0.5035, 0.6728, 0.9733]], "relaxed_in": "r²SCAN", "starting_structure": "a measured one from the Crystallography Open Database"}, "ground_state": {"method": "r²SCAN", "program": "dft", "energy_above_hull_meV_per_atom": 6, "magnetic_order": "antiferromagnetic", "kind_of_order_is_decided_in_this_method": false}, "notes_on_the_results": {"notes": ["They are fitted to E = −Σ J e·e over pairs of unit vectors, so a positive J favours parallel spins. There are 5 couplings, out to 7.4 Å, which take in those of longer bonds. Of the couplings, 2 are too small to tell from none, and taken as none. The fit misses the energies by 0.00 meV per spin, where those energies span 0.46 meV per spin.", "All of one atom's couplings add up to: Gd +0.46 meV. In such a sum each counts as positive where it favours this order. In the model, parallel spins lie 0.46 meV per spin above this order, with the structure held.", "Cooled in UppASD, the model ends in a spiral or canted state, under 0.01 meV per spin below this order. That gain is 0.3% of the cooled state's energy. In that state the Gd–Gd pairs at 7.36 Å that are opposed in this order have a mean cosine of +0.99.", "In a classical Monte Carlo (UppASD) it is disordered even at a twenty-fifth of the 1.8 K of mean field, so no ordering temperature or magnons are given. Its couplings of over a twentieth of the strongest join the spins only into chains.", "The remaining notes are on the crystal's structure and ground state.", "The magnetic order is undecided, since the lowest states are too close to rank with confidence.", "The gap depends on the order: in r²SCAN and on the same k-points, another state, with a net moment of 3.5 μB per formula unit, has a gap that is 0.06 eV narrower."]}, "run_times": {"this_property": ["r²SCAN single point, 12 runs (spin-polarised): from 24 s to 2.1 min (both of those: 152 atoms, 8 k-points) on 16 vCPUs, summing to 12 min.", "UppASD, classical Heisenberg Monte Carlo temperature scan with the model's ground state (4 spins and 12 couplings per cell, supercells of some thousands of spins): 12 s on 16 vCPUs (AMD EPYC).", "Together these used 3.3 vCPU-hours."]}}